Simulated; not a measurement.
{"formula": "La3Zn2In3", "space_group": "Cmcm", "property": "electric field gradients and quadrupole couplings", "method": {"name": "r²SCAN", "program": "dft", "known_error": "In our tests on 74 crystals, 83 quadrupole couplings of various elements lay typically 10% from the measured ones, and within 25% four times in five, though small ones can be far off."}, "notes": ["The gradients are for atoms at rest. Vzz is the tensor's principal value of largest size. A coupling is the size of eQVzz/h, for the isotope's tabulated quadrupole moment Q (Stone, IAEA, INDC(NDS)-0833, 2021). A site's number counts its element's sites in the structure's order.", "Spin–orbit coupling is left out, which can move the gradients at and beside In. In our tests it moved some heavy elements' by next to nothing, and Bi's in Bi₂Se₃ by over half."], "caution": "Some of these results are doubtful; see the notes after them.", "structure": {"cell": {"a": 4.81, "b": 11.346, "c": 15.921}, "sites": [["La", "4c", 0, 0.1296, 0.25], ["La", "8f", 0, 0.4009, 0.1064], ["Zn", "8f", 0, 0.2972, 0.6003], ["In", "4c", 0, 0.8334, 0.25], ["In", "8f", 0, 0.1178, 0.0385]], "relaxed_in": "r²SCAN", "starting_structure": "a calculated one from the Alexandria database"}, "values": {"sites": {"La1": {"Vzz_1e21_V_per_m2": -5.87, "asymmetry": 0.05, "isotope": "139La", "quadrupole_coupling_size_MHz": 29.2, "highest_NQR_line_MHz": 6.26}, "La2": {"Vzz_1e21_V_per_m2": 7.83, "asymmetry": 0.34, "isotope": "139La", "quadrupole_coupling_size_MHz": 39.0, "highest_NQR_line_MHz": 8.25}, "Zn": {"Vzz_1e21_V_per_m2": 2.0, "asymmetry": 0.16, "isotope": "67Zn", "quadrupole_coupling_size_MHz": 5.9, "highest_NQR_line_MHz": 1.76}, "In1": {"Vzz_1e21_V_per_m2": -6.87, "asymmetry": 0.81, "Vzz_axis": "along a", "isotope": "115In", "quadrupole_coupling_size_MHz": 128, "highest_NQR_line_MHz": 20.2}, "In2": {"Vzz_1e21_V_per_m2": 6.57, "asymmetry": 0.58, "Vzz_axis": "at 72° to its shortest bond (to Zn)", "isotope": "115In", "quadrupole_coupling_size_MHz": 123, "highest_NQR_line_MHz": 19.9}}}, "ground_state": {"method": "r²SCAN", "program": "dft", "energy_above_hull_meV_per_atom": 32, "magnetic_order": "none"}, "notes_on_the_results": {"notes": ["By Löwdin's projections, In1's p orbital along the axis of Vzz holds 0.92 electrons, and the two across it 0.92 each on average; In2's p orbital along the axis of Vzz holds 0.79 electrons, and the two across it 0.94 each on average. These counts move charge from anions to cations, so they compare only between sites with like neighbours, and to about 0.03 electron. In our tests an imbalance of under 0.2 electron followed the gradient poorly.", "At La1, La2 and Zn, a coarser mesh of k-points may change the gradient by up to a quarter, or by 0.04 × 10²¹ V/m² where it is small.", "Where the asymmetry is near 1, Vzz's sign and axis say little."]}, "run_times": {"this_property": ["r²SCAN single point with electric field gradients, 2 runs (16 atoms): 16 s (240 k-points) and 29 s (480 k-points) on 16 vCPUs (AMD EPYC).", "r²SCAN single point (16 atoms, 240 k-points): 31 s on 16 vCPUs (AMD EPYC).", "Together these used 20 vCPU-minutes."]}}